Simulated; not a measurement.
{"material": "amorphous Si₀.₆Nb₀.₄O₁.₆N₀.₄ on GaN", "family": "amorphous insulators on GaN and silicon carbide", "design": {"channel": "GaN", "host": "Si", "guest": "Nb", "share": 0.4, "nitrogen": 0.2}, "what": "one periodic stack of amorphous Si₀.₆Nb₀.₄O₁.₆N₀.₄ and GaN(0001), with two interfaces", "formula": "Ga120Nb16H18N138O70Si24", "method": "Quenched from the melt with the learned potential PET-MAD, and partly relaxed in r²SCAN with the channel's inner planes held. The barriers use this stack's line-up, HSE06 edges for the channel, and dielectric-dependent PBE0 edges for the vibrating glass. The channel is two mirrored halves, whose backs are capped with hydrogen and face each other across a gap.", "check_against_measurements": {"summary": "Barriers for holes were compared with 18 photoemission values from three groups, mostly of simple oxides on GaN. A change of insulator within one group's values was 0.63 eV off, against 1.03 eV for predicting no change, but among the metal oxides alone it was hardly better than predicting no change. Barriers for electrons failed the same check (1.6 eV off, no better than no change), and oxynitrides, the interface's own dipole and the other properties are unchecked.", "properties": {"barrier for holes": {"bar": "missed, with an error in a change of 0.63 eV, where 0.5 was allowed and predicting no change gives 1.03", "least_change_taken_as_resolved": "0.65 eV"}}, "failed": {"barrier for electrons": "an error in a change of 1.63 eV, against a bar of 0.50 and 1.60 for predicting no change"}}, "known_limit": "Against 12 measured cases on GaN and SiC, ten of this method's conduction edges were within about 0.8 eV, as often high as low. MgO's was about 3 eV too low, and that of an oxide of Al and Ti 1.5 eV too high. So a change in the barrier for electrons between insulators was no better than predicting none.", "caveats": ["By our own rule, a cell is partly crystallised if its cations' strongest Bragg peak is over half a perfect crystal's. Glassy ones have 0.15 to 0.4 of it, and some lie between.", "The hybrid's gaps of these glasses can miss those of real films by about 2 eV either way. Silica's is 9.9 eV against a measured 8.9 (Afanas'ev and Stesmans, 2000), and MgO's barriers on GaN are 2.3 eV for holes and 0.1 for electrons, against a measured 1.2 and 2.8 (Supardan and colleagues, 2019)."], "against_photoemission": "This very pair wasn't compared. In the check's SiO₂ on GaN, the barrier for holes is within 0.1 eV of the median of 2 series of measurements (whose values span 1.2 eV). Nitrogen moves the valence edge, and this design may miss by another amount.", "quench_ps": 13.8, "partly_crystallised": false, "strongest_bragg_peak_of_the_cations": 0.214, "barriers_ev": {"electrons": 1.797, "holes": 0.244}, "r2scan_gap_at_one_k_point_ev": 0.811, "largest_force_left_ev_angstrom": 0.105, "structure_from_learned_potential": {"lattice_angstrom": [[9.567, 5.524, 0.0], [-9.567, 5.524, 0.0], [0.0, 0.0, 48.628]], "sites_fractional": [["Ga", 0.0047, 0.5058, 0.577], ["Ga", 0.1696, 0.8359, 0.5782], ["Ga", 0.9987, 0.9998, 0.576], ["Ga", 0.1652, 0.3377, 0.5751], ["Ga", 0.3354, 0.6694, 0.5752], ["Ga", 0.3365, 0.1722, 0.5762], ["Ga", 0.5058, 0.5048, 0.5765], ["Ga", 0.6671, 0.8366, 0.5776], ["Ga", 0.5026, 0.0031, 0.5753], ["Ga", 0.6737, 0.3372, 0.5774], ["Ga", 0.8383, 0.668, 0.5769], ["Ga", 0.8333, 0.1704, 0.5757], ["N", 0.1685, 0.6694, 0.563], ["N", 0.3346, 0.0047, 0.5643], ["N", 0.1666, 0.1706, 0.5639], ["N", 0.3355, 0.4997, 0.564], ["N", 0.5011, 0.834, 0.563], ["N", 0.505, 0.3374, 0.5645], ["N", 0.672, 0.6722, 0.5643], ["N", 0.8341, 0.0022, 0.5636], ["N", 0.6686, 0.1714, 0.5625], ["N", 0.8383, 0.5028, 0.5627], ["N", 0.0037, 0.8365, 0.5641], ["N", 0.0018, 0.3381, 0.5632], ["Ga", 0.1662, 0.6668, 0.5233], ["Ga", 0.3331, 0.0, 0.5237], ["Ga", 0.1664, 0.1669, 0.5233], ["Ga", 0.3338, 0.5, 0.5233], ["Ga", 0.5006, 0.8334, 0.5232], ["Ga", 0.5014, 0.3339, 0.5238], ["Ga", 0.6681, 0.6681, 0.5238], ["Ga", 0.8332, 1.0, 0.5235], ["Ga", 0.667, 0.1679, 0.5231], ["Ga", 0.834, 0.5001, 0.5234], ["Ga", 0.0007, 0.8332, 0.5238], ["Ga", 0.9998, 0.3343, 0.5231], ["N", 0.0, 0.5, 0.5104], ["N", 0.1667, 0.8333, 0.5104], ["N", 0.0, 0.0, 0.5104], ["N", 0.1667, 0.3333, 0.5104], ["N", 0.3333, 0.6667, 0.5104], ["N", 0.3333, 0.1667, 0.5104], ["N", 0.5, 0.5, 0.5104], ["N", 0.6667, 0.8333, 0.5104], ["N", 0.5, 0.0, 0.5104], ["N", 0.6667, 0.3333, 0.5104], ["N", 0.8333, 0.6667, 0.5104], ["N", 0.8333, 0.1667, 0.5104], ["Ga", 0.0, 0.5, 0.4702], ["Ga", 0.1667, 0.8333, 0.4702], ["Ga", 0.0, 0.0, 0.4702], ["Ga", 0.1667, 0.3333, 0.4702], ["Ga", 0.3333, 0.6667, 0.4702], ["Ga", 0.3333, 0.1667, 0.4702], ["Ga", 0.5, 0.5, 0.4702], ["Ga", 0.6667, 0.8333, 0.4702], ["Ga", 0.5, 0.0, 0.4702], ["Ga", 0.6667, 0.3333, 0.4702], ["Ga", 0.8333, 0.6667, 0.4702], ["Ga", 0.8333, 0.1667, 0.4702], ["N", 0.1667, 0.6667, 0.457], ["N", 0.3333, 1.0, 0.457], ["N", 0.1667, 0.1667, 0.457], ["N", 0.3333, 0.5, 0.457], ["N", 0.5, 0.8333, 0.457], ["N", 0.5, 0.3333, 0.457], ["N", 0.6667, 0.6667, 0.457], ["N", 0.8333, 1.0, 0.457], ["N", 0.6667, 0.1667, 0.457], ["N", 0.8333, 0.5, 0.457], ["N", 0.0, 0.8333, 0.457], ["N", 1.0, 0.3333, 0.457], ["Ga", 0.1667, 0.6667, 0.4168], ["Ga", 0.3333, 1.0, 0.4168], ["Ga", 0.1667, 0.1667, 0.4168], ["Ga", 0.3333, 0.5, 0.4168], ["Ga", 0.5, 0.8333, 0.4168], ["Ga", 0.5, 0.3333, 0.4168], ["Ga", 0.6667, 0.6667, 0.4168], ["Ga", 0.8333, 1.0, 0.4168], ["Ga", 0.6667, 0.1667, 0.4168], ["Ga", 0.8333, 0.5, 0.4168], ["Ga", 0.0, 0.8333, 0.4168], ["Ga", 1.0, 0.3333, 0.4168], ["N", 0.0, 0.5, 0.4036], ["N", 0.1667, 0.8333, 0.4036], ["N", 0.0, 0.0, 0.4036], ["N", 0.1667, 0.3333, 0.4036], ["N", 0.3333, 0.6667, 0.4036], ["N", 0.3333, 0.1667, 0.4036], ["N", 0.5, 0.5, 0.4036], ["N", 0.6667, 0.8333, 0.4036], ["N", 0.5, 0.0, 0.4036], ["N", 0.6667, 0.3333, 0.4036], ["N", 0.8333, 0.6667, 0.4036], ["N", 0.8333, 0.1667, 0.4036], ["Ga", 0.0, 0.5, 0.3633], ["Ga", 0.1667, 0.8333, 0.3633], ["Ga", 0.0, 0.0, 0.3633], ["Ga", 0.1667, 0.3333, 0.3633], ["Ga", 0.3333, 0.6667, 0.3633], ["Ga", 0.3333, 0.1667, 0.3633], ["Ga", 0.5, 0.5, 0.3633], ["Ga", 0.6667, 0.8333, 0.3633], ["Ga", 0.5, 0.0, 0.3633], ["Ga", 0.6667, 0.3333, 0.3633], ["Ga", 0.8333, 0.6667, 0.3633], ["Ga", 0.8333, 0.1667, 0.3633], ["N", 0.1667, 0.6667, 0.3502], ["N", 0.3333, 1.0, 0.3502], ["N", 0.1667, 0.1667, 0.3502], ["N", 0.3333, 0.5, 0.3502], ["N", 0.5, 0.8333, 0.3502], ["N", 0.5, 0.3333, 0.3502], ["N", 0.6667, 0.6667, 0.3502], ["N", 0.8333, 1.0, 0.3502], ["N", 0.6667, 0.1667, 0.3502], ["N", 0.8333, 0.5, 0.3502], ["N", 0.0, 0.8333, 0.3502], ["N", 1.0, 0.3333, 0.3502], ["H", 0.3333, 1.0, 0.3292], ["H", 0.1667, 0.1667, 0.3292], ["H", 0.3333, 0.5, 0.3292], ["H", 0.5, 0.8333, 0.3292], ["H", 0.6667, 0.6667, 0.3292], ["H", 0.6667, 0.1667, 0.3292], ["H", 0.8333, 0.5, 0.3292], ["H", 0.0, 0.8333, 0.3292], ["H", 1.0, 0.3333, 0.3292], ["Ga", 0.9979, 0.5052, 0.9991], ["Ga", 0.1637, 0.8349, 0.9998], ["Ga", 0.9887, 0.9939, 0.0016], ["Ga", 0.1643, 0.3352, 0.0069], ["Ga", 0.326, 0.6653, 0.0008], ["Ga", 0.3317, 0.1695, 0.0002], ["Ga", 0.4941, 0.4978, 0.999], ["Ga", 0.6617, 0.8348, 0.9975], ["Ga", 0.4976, 0.9983, 0.0078], ["Ga", 0.6621, 0.3321, 0.0012], ["Ga", 0.8287, 0.6633, 0.9977], ["Ga", 0.8337, 0.1725, 0.9987], ["N", 0.1643, 0.6709, 0.0142], ["N", 0.3303, 0.0011, 0.0134], ["N", 0.1597, 0.1637, 0.0129], ["N", 0.3314, 0.5016, 0.0142], ["N", 0.4962, 0.8307, 0.0141], ["N", 0.496, 0.3334, 0.0135], ["N", 0.663, 0.6675, 0.011], ["N", 0.8251, 0.0024, 0.0128], ["N", 0.6644, 0.1667, 0.0135], ["N", 0.8289, 0.4983, 0.0131], ["N", 0.9959, 0.829, 0.0128], ["N", 0.9995, 0.3393, 0.0136], ["Ga", 0.1663, 0.6672, 0.0536], ["Ga", 0.3311, 0.9995, 0.0543], ["Ga", 0.1656, 0.165, 0.0542], ["Ga", 0.335, 0.5017, 0.0544], ["Ga", 0.5002, 0.8313, 0.0543], ["Ga", 0.4999, 0.3339, 0.0535], ["Ga", 0.6669, 0.6671, 0.0522], ["Ga", 0.8311, 0.0001, 0.053], ["Ga", 0.6685, 0.1685, 0.0542], ["Ga", 0.8335, 0.5008, 0.0531], ["Ga", 0.999, 0.8313, 0.0533], ["Ga", 0.9985, 0.3346, 0.0541], ["N", 0.0, 0.5, 0.0666], ["N", 0.1667, 0.8333, 0.0666], ["N", 0.0, 0.0, 0.0666], ["N", 0.1667, 0.3333, 0.0666], ["N", 0.3333, 0.6667, 0.0666], ["N", 0.3333, 0.1667, 0.0666], ["N", 0.5, 0.5, 0.0666], ["N", 0.6667, 0.8333, 0.0666], ["N", 0.5, 0.0, 0.0666], ["N", 0.6667, 0.3333, 0.0666], ["N", 0.8333, 0.6667, 0.0666], ["N", 0.8333, 0.1667, 0.0666], ["Ga", 0.0, 0.5, 0.1068], ["Ga", 0.1667, 0.8333, 0.1068], ["Ga", 0.0, 0.0, 0.1068], ["Ga", 0.1667, 0.3333, 0.1068], ["Ga", 0.3333, 0.6667, 0.1068], ["Ga", 0.3333, 0.1667, 0.1068], ["Ga", 0.5, 0.5, 0.1068], ["Ga", 0.6667, 0.8333, 0.1068], ["Ga", 0.5, 0.0, 0.1068], ["Ga", 0.6667, 0.3333, 0.1068], ["Ga", 0.8333, 0.6667, 0.1068], ["Ga", 0.8333, 0.1667, 0.1068], ["N", 0.1667, 0.6667, 0.12], ["N", 0.3333, 1.0, 0.12], ["N", 0.1667, 0.1667, 0.12], ["N", 0.3333, 0.5, 0.12], ["N", 0.5, 0.8333, 0.12], ["N", 0.5, 0.3333, 0.12], ["N", 0.6667, 0.6667, 0.12], ["N", 0.8333, 1.0, 0.12], ["N", 0.6667, 0.1667, 0.12], ["N", 0.8333, 0.5, 0.12], ["N", 0.0, 0.8333, 0.12], ["N", 1.0, 0.3333, 0.12], ["Ga", 0.1667, 0.6667, 0.1602], ["Ga", 0.3333, 1.0, 0.1602], ["Ga", 0.1667, 0.1667, 0.1602], ["Ga", 0.3333, 0.5, 0.1602], ["Ga", 0.5, 0.8333, 0.1602], ["Ga", 0.5, 0.3333, 0.1602], ["Ga", 0.6667, 0.6667, 0.1602], ["Ga", 0.8333, 1.0, 0.1602], ["Ga", 0.6667, 0.1667, 0.1602], ["Ga", 0.8333, 0.5, 0.1602], ["Ga", 0.0, 0.8333, 0.1602], ["Ga", 1.0, 0.3333, 0.1602], ["N", 0.0, 0.5, 0.1734], ["N", 0.1667, 0.8333, 0.1734], ["N", 0.0, 0.0, 0.1734], ["N", 0.1667, 0.3333, 0.1734], ["N", 0.3333, 0.6667, 0.1734], ["N", 0.3333, 0.1667, 0.1734], ["N", 0.5, 0.5, 0.1734], ["N", 0.6667, 0.8333, 0.1734], ["N", 0.5, 0.0, 0.1734], ["N", 0.6667, 0.3333, 0.1734], ["N", 0.8333, 0.6667, 0.1734], ["N", 0.8333, 0.1667, 0.1734], ["Ga", 0.0, 0.5, 0.2136], ["Ga", 0.1667, 0.8333, 0.2136], ["Ga", 0.0, 0.0, 0.2136], ["Ga", 0.1667, 0.3333, 0.2136], ["Ga", 0.3333, 0.6667, 0.2136], ["Ga", 0.3333, 0.1667, 0.2136], ["Ga", 0.5, 0.5, 0.2136], ["Ga", 0.6667, 0.8333, 0.2136], ["Ga", 0.5, 0.0, 0.2136], ["Ga", 0.6667, 0.3333, 0.2136], ["Ga", 0.8333, 0.6667, 0.2136], ["Ga", 0.8333, 0.1667, 0.2136], ["N", 0.1667, 0.6667, 0.2268], ["N", 0.3333, 1.0, 0.2268], ["N", 0.1667, 0.1667, 0.2268], ["N", 0.3333, 0.5, 0.2268], ["N", 0.5, 0.8333, 0.2268], ["N", 0.5, 0.3333, 0.2268], ["N", 0.6667, 0.6667, 0.2268], ["N", 0.8333, 1.0, 0.2268], ["N", 0.6667, 0.1667, 0.2268], ["N", 0.8333, 0.5, 0.2268], ["N", 0.0, 0.8333, 0.2268], ["N", 1.0, 0.3333, 0.2268], ["H", 0.3333, 1.0, 0.2478], ["H", 0.1667, 0.1667, 0.2478], ["H", 0.3333, 0.5, 0.2478], ["H", 0.5, 0.8333, 0.2478], ["H", 0.6667, 0.6667, 0.2478], ["H", 0.6667, 0.1667, 0.2478], ["H", 0.8333, 0.5, 0.2478], ["H", 0.0, 0.8333, 0.2478], ["H", 1.0, 0.3333, 0.2478], ["Si", 0.7506, 0.874, 0.6818], ["O", 0.7822, 0.0722, 0.7792], ["Si", 0.4709, 0.7433, 0.9433], ["O", 0.9518, 0.4417, 0.7211], ["O", 0.1775, 0.1586, 0.6675], ["O", 0.2077, 0.5383, 0.7048], ["O", 0.4193, 0.0461, 0.8272], ["O", 0.8629, 0.8274, 0.9143], ["O", 0.9454, 0.04, 0.8172], ["O", 0.6668, 0.5117, 0.8585], ["O", 0.6495, 0.323, 0.963], ["O", 0.0199, 0.013, 0.6146], ["Nb", 0.0089, 0.8682, 0.8893], ["O", 0.0619, 0.0631, 0.8694], ["O", 0.5807, 0.4387, 0.6661], ["Si", 0.9428, 0.9608, 0.9362], ["Si", 0.6756, 0.0419, 0.7535], ["Nb", 0.5055, 0.7229, 0.8143], ["O", 0.8576, 0.6466, 0.6137], ["Si", 0.8449, 0.9746, 0.79], ["N", 0.1315, 0.0468, 0.7229], ["O", 0.4733, 0.6351, 0.7182], ["O", 0.8377, 0.6084, 0.8137], ["O", 0.5248, 0.7874, 0.8495], ["O", 0.7526, 0.5647, 0.7064], ["Nb", 0.1117, 0.2086, 0.9029], ["O", 0.3928, 0.5524, 0.6669], ["Nb", 0.6965, 0.5968, 0.7888], ["O", 0.6134, 0.8775, 0.7465], ["O", 0.9176, 0.0845, 0.9249], ["O", 0.3424, 0.7931, 0.6646], ["N", 0.1575, 0.4655, 0.7607], ["Si", 0.0834, 0.1137, 0.8359], ["Nb", 0.6899, 0.0241, 0.6325], ["O", 0.4348, 0.8411, 0.9232], ["O", 0.948, 0.7673, 0.74], ["Si", 0.7195, 0.4531, 0.6823], ["N", 0.6759, 0.6629, 0.7511], ["O", 0.3066, 0.1504, 0.9636], ["N", 0.5642, 0.563, 0.815], ["Si", 0.5544, 0.7134, 0.7457], ["O", 0.4425, 0.6529, 0.7709], ["O", 0.5445, 0.0162, 0.6113], ["O", 0.4091, 0.1468, 0.69], ["Nb", 0.8281, 0.2241, 0.9261], ["N", 0.3208, 0.6776, 0.9627], ["N", 0.9947, 0.2934, 0.8967], ["Si", 0.7939, 0.6977, 0.7253], ["N", 0.8324, 0.8575, 0.7103], ["O", 0.1532, 0.5891, 0.9093], ["N", 0.0003, 0.4938, 0.6188], ["Si", 0.2471, 0.0272, 0.9418], ["O", 0.3551, 0.3877, 0.7709], ["Nb", 0.0145, 0.4701, 0.8858], ["O", 0.4544, 0.9696, 0.8775], ["O", 0.3676, 0.0385, 0.9214], ["Si", 0.5158, 0.4553, 0.8434], ["O", 0.1214, 0.3225, 0.6184], ["Si", 0.3449, 0.5267, 0.6997], ["Si", 0.4421, 0.3065, 0.767], ["Nb", 0.5572, 0.5791, 0.6502], ["O", 0.6134, 0.8276, 0.9609], ["O", 0.6695, 0.8607, 0.6153], ["O", 0.9197, 0.9224, 0.9674], ["O", 0.1568, 0.497, 0.8591], ["Si", 0.4844, 0.9009, 0.6815], ["O", 0.1962, 0.071, 0.8266], ["Si", 0.4361, 0.4644, 0.9308], ["O", 0.9127, 0.5195, 0.8592], ["O", 0.1002, 0.7905, 0.9033], ["N", 0.0291, 0.5728, 0.9627], ["O", 0.9533, 0.3156, 0.6622], ["Nb", 0.2794, 0.1855, 0.7048], ["O", 0.0318, 0.2754, 0.7165], ["Nb", 0.7294, 0.4618, 0.9375], ["O", 0.3168, 0.3737, 0.7066], ["Si", 0.8459, 0.5058, 0.6262], ["O", 0.471, 0.6234, 0.9238], ["O", 0.4504, 0.293, 0.8356], ["O", 0.586, 0.8335, 0.6851], ["O", 0.5696, 0.4485, 0.9193], ["O", 0.3185, 0.2036, 0.6138], ["O", 0.8437, 0.5141, 0.6597], ["Nb", 0.5347, 0.9785, 0.8416], ["O", 0.3725, 0.1731, 0.7868], ["Nb", 0.8745, 0.2698, 0.7007], ["O", 0.7057, 0.109, 0.8442], ["O", 0.5101, 0.8854, 0.8039], ["Nb", 0.158, 0.1697, 0.6312], ["N", 0.8422, 0.186, 0.6145], ["O", 0.5686, 0.1021, 0.758], ["O", 0.4386, 0.2467, 0.7363], ["Si", 0.9763, 0.9299, 0.7347], ["O", 0.5195, 0.5325, 0.6142], ["N", 0.7354, 0.1254, 0.722], ["Si", 0.3618, 0.1463, 0.8192], ["O", 0.5879, 0.0402, 0.6633], ["O", 0.7205, 0.8153, 0.7989], ["Nb", 0.1739, 0.6918, 0.9426], ["Nb", 0.5401, 0.1337, 0.7188], ["O", 0.1495, 0.2806, 0.8374], ["O", 0.8211, 0.0135, 0.6634], ["Si", 0.2501, 0.4502, 0.8416], ["Si", 0.0979, 0.4403, 0.7298], ["O", 0.6987, 0.3082, 0.6943], ["O", 0.9063, 0.7536, 0.8595], ["N", 0.4466, 0.9502, 0.7113], ["N", 0.8539, 0.2272, 0.9622], ["N", 0.1128, 0.0299, 0.9233], ["Si", 0.829, 0.5922, 0.8474], ["O", 0.7977, 0.6181, 0.96], ["O", 0.7197, 0.7359, 0.6617], ["N", 0.8464, 0.4124, 0.9148], ["O", 0.6356, 0.0996, 0.918], ["N", 0.3111, 0.5446, 0.8123], ["Si", 0.2957, 0.4963, 0.7776], ["Si", 0.975, 0.3293, 0.6295], ["O", 0.3908, 0.4692, 0.8583], ["O", 0.3183, 0.6464, 0.6128], ["O", 0.1891, 0.8753, 0.9595], ["O", 0.9372, 0.971, 0.7644], ["N", 0.2788, 0.3405, 0.9156], ["Si", 0.4758, 0.991, 0.9097], ["Nb", 0.2131, 0.6923, 0.6353], ["O", 0.7097, 0.3686, 0.6143], ["O", 0.6075, 0.41, 0.776], ["O", 0.433, 0.4511, 0.9639], ["N", 0.1878, 0.8125, 0.6159]]}, "structure_after_r2scan": {"lattice_angstrom": [[9.567, 5.524, 0.0], [-9.567, 5.524, 0.0], [0.0, 0.0, 48.628]], "sites_fractional": [["Ga", 0.0046, 0.503, 0.5771], ["Ga", 0.1702, 0.8335, 0.5789], ["Ga", 0.9992, 0.998, 0.5764], ["Ga", 0.1654, 0.3355, 0.5759], ["Ga", 0.3353, 0.6671, 0.5754], ["Ga", 0.3366, 0.1707, 0.5766], ["Ga", 0.5061, 0.5033, 0.5772], ["Ga", 0.6676, 0.835, 0.5779], ["Ga", 0.504, 0.0018, 0.5763], ["Ga", 0.6739, 0.3358, 0.5776], ["Ga", 0.8388, 0.6659, 0.5774], ["Ga", 0.8333, 0.1681, 0.5762], ["N", 0.1686, 0.6674, 0.5631], ["N", 0.3354, 0.0029, 0.5647], ["N", 0.1671, 0.169, 0.5639], ["N", 0.336, 0.4978, 0.5642], ["N", 0.5014, 0.8325, 0.5633], ["N", 0.5053, 0.3362, 0.5647], ["N", 0.6724, 0.6704, 0.5646], ["N", 0.8346, 0.0005, 0.5637], ["N", 0.6689, 0.1699, 0.5628], ["N", 0.8387, 0.5012, 0.5628], ["N", 0.0043, 0.8345, 0.5644], ["N", 0.0022, 0.3358, 0.5633], ["Ga", 0.1662, 0.6667, 0.5235], ["Ga", 0.3333, 0.9998, 0.5242], ["Ga", 0.1665, 0.1669, 0.5236], ["Ga", 0.3338, 0.4996, 0.5236], ["Ga", 0.5006, 0.8335, 0.5235], ["Ga", 0.5014, 0.3339, 0.5241], ["Ga", 0.6682, 0.6679, 0.5242], ["Ga", 0.8332, 0.9998, 0.5237], ["Ga", 0.667, 0.1676, 0.5234], ["Ga", 0.8341, 0.5, 0.5235], ["Ga", 0.0007, 0.833, 0.5241], ["Ga", 1.0, 0.3341, 0.5234], ["N", 0.0, 0.5, 0.5104], ["N", 0.1667, 0.8333, 0.5104], ["N", 0.0, 0.0, 0.5104], ["N", 0.1667, 0.3333, 0.5104], ["N", 0.3333, 0.6667, 0.5104], ["N", 0.3333, 0.1667, 0.5104], ["N", 0.5, 0.5, 0.5104], ["N", 0.6667, 0.8333, 0.5104], ["N", 0.5, 0.0, 0.5104], ["N", 0.6667, 0.3333, 0.5104], ["N", 0.8333, 0.6667, 0.5104], ["N", 0.8333, 0.1667, 0.5104], ["Ga", 0.0, 0.5, 0.4702], ["Ga", 0.1667, 0.8333, 0.4702], ["Ga", 0.0, 0.0, 0.4702], ["Ga", 0.1667, 0.3333, 0.4702], ["Ga", 0.3333, 0.6667, 0.4702], ["Ga", 0.3333, 0.1667, 0.4702], ["Ga", 0.5, 0.5, 0.4702], ["Ga", 0.6667, 0.8333, 0.4702], ["Ga", 0.5, 0.0, 0.4702], ["Ga", 0.6667, 0.3333, 0.4702], ["Ga", 0.8333, 0.6667, 0.4702], ["Ga", 0.8333, 0.1667, 0.4702], ["N", 0.1667, 0.6667, 0.457], ["N", 0.3333, 1.0, 0.457], ["N", 0.1667, 0.1667, 0.457], ["N", 0.3333, 0.5, 0.457], ["N", 0.5, 0.8333, 0.457], ["N", 0.5, 0.3333, 0.457], ["N", 0.6667, 0.6667, 0.457], ["N", 0.8333, 1.0, 0.457], ["N", 0.6667, 0.1667, 0.457], ["N", 0.8333, 0.5, 0.457], ["N", 0.0, 0.8333, 0.457], ["N", 1.0, 0.3333, 0.457], ["Ga", 0.1667, 0.6667, 0.4168], ["Ga", 0.3333, 1.0, 0.4168], ["Ga", 0.1667, 0.1667, 0.4168], ["Ga", 0.3333, 0.5, 0.4168], ["Ga", 0.5, 0.8333, 0.4168], ["Ga", 0.5, 0.3333, 0.4168], ["Ga", 0.6667, 0.6667, 0.4168], ["Ga", 0.8333, 1.0, 0.4168], ["Ga", 0.6667, 0.1667, 0.4168], ["Ga", 0.8333, 0.5, 0.4168], ["Ga", 0.0, 0.8333, 0.4168], ["Ga", 1.0, 0.3333, 0.4168], ["N", 0.0, 0.5, 0.4036], ["N", 0.1667, 0.8333, 0.4036], ["N", 0.0, 0.0, 0.4036], ["N", 0.1667, 0.3333, 0.4036], ["N", 0.3333, 0.6667, 0.4036], ["N", 0.3333, 0.1667, 0.4036], ["N", 0.5, 0.5, 0.4036], ["N", 0.6667, 0.8333, 0.4036], ["N", 0.5, 0.0, 0.4036], ["N", 0.6667, 0.3333, 0.4036], ["N", 0.8333, 0.6667, 0.4036], ["N", 0.8333, 0.1667, 0.4036], ["Ga", 0.0, 0.5, 0.3633], ["Ga", 0.1667, 0.8333, 0.3633], ["Ga", 0.0, 0.0, 0.3633], ["Ga", 0.1667, 0.3333, 0.3633], ["Ga", 0.3333, 0.6667, 0.3633], ["Ga", 0.3333, 0.1667, 0.3633], ["Ga", 0.5, 0.5, 0.3633], ["Ga", 0.6667, 0.8333, 0.3633], ["Ga", 0.5, 0.0, 0.3633], ["Ga", 0.6667, 0.3333, 0.3633], ["Ga", 0.8333, 0.6667, 0.3633], ["Ga", 0.8333, 0.1667, 0.3633], ["N", 0.1667, 0.6667, 0.3502], ["N", 0.3333, 1.0, 0.3502], ["N", 0.1667, 0.1667, 0.3502], ["N", 0.3333, 0.5, 0.3502], ["N", 0.5, 0.8333, 0.3502], ["N", 0.5, 0.3333, 0.3502], ["N", 0.6667, 0.6667, 0.3502], ["N", 0.8333, 1.0, 0.3502], ["N", 0.6667, 0.1667, 0.3502], ["N", 0.8333, 0.5, 0.3502], ["N", 0.0, 0.8333, 0.3502], ["N", 1.0, 0.3333, 0.3502], ["H", 0.3333, 1.0, 0.3292], ["H", 0.1667, 0.1667, 0.3292], ["H", 0.3333, 0.5, 0.3292], ["H", 0.5, 0.8333, 0.3292], ["H", 0.6667, 0.6667, 0.3292], ["H", 0.6667, 0.1667, 0.3292], ["H", 0.8333, 0.5, 0.3292], ["H", 0.0, 0.8333, 0.3292], ["H", 1.0, 0.3333, 0.3292], ["Ga", 0.9989, 0.505, 0.9992], ["Ga", 0.1646, 0.8342, 0.9991], ["Ga", 0.9895, 0.9926, 0.0007], ["Ga", 0.1661, 0.3351, 0.0051], ["Ga", 0.3271, 0.6653, 0.0007], ["Ga", 0.3323, 0.1688, 0.9991], ["Ga", 0.4926, 0.4949, 0.9983], ["Ga", 0.6611, 0.8313, 0.9974], ["Ga", 0.4986, 0.9984, 0.0069], ["Ga", 0.6632, 0.3305, 0.001], ["Ga", 0.8278, 0.6597, 0.9971], ["Ga", 0.8353, 0.1698, 0.9975], ["N", 0.1656, 0.6715, 0.0143], ["N", 0.3312, 0.0009, 0.0132], ["N", 0.1606, 0.1633, 0.0124], ["N", 0.3322, 0.5009, 0.0143], ["N", 0.4977, 0.8314, 0.0141], ["N", 0.4965, 0.3318, 0.0132], ["N", 0.6623, 0.6641, 0.011], ["N", 0.8257, 0.999, 0.0126], ["N", 0.6669, 0.1656, 0.0134], ["N", 0.8291, 0.4969, 0.0134], ["N", 0.9956, 0.8272, 0.0124], ["N", 0.0004, 0.338, 0.0132], ["Ga", 0.1664, 0.6674, 0.0535], ["Ga", 0.3313, 0.9995, 0.0538], ["Ga", 0.1657, 0.1652, 0.0535], ["Ga", 0.3346, 0.5012, 0.054], ["Ga", 0.5003, 0.8316, 0.054], ["Ga", 0.4998, 0.3337, 0.0531], ["Ga", 0.6666, 0.6663, 0.0519], ["Ga", 0.8312, 0.9997, 0.0526], ["Ga", 0.6687, 0.1682, 0.0538], ["Ga", 0.8334, 0.5007, 0.053], ["Ga", 0.9989, 0.8309, 0.0527], ["Ga", 0.999, 0.3345, 0.0535], ["N", 0.0, 0.5, 0.0666], ["N", 0.1667, 0.8333, 0.0666], ["N", 0.0, 0.0, 0.0666], ["N", 0.1667, 0.3333, 0.0666], ["N", 0.3333, 0.6667, 0.0666], ["N", 0.3333, 0.1667, 0.0666], ["N", 0.5, 0.5, 0.0666], ["N", 0.6667, 0.8333, 0.0666], ["N", 0.5, 0.0, 0.0666], ["N", 0.6667, 0.3333, 0.0666], ["N", 0.8333, 0.6667, 0.0666], ["N", 0.8333, 0.1667, 0.0666], ["Ga", 0.0, 0.5, 0.1068], ["Ga", 0.1667, 0.8333, 0.1068], ["Ga", 0.0, 0.0, 0.1068], ["Ga", 0.1667, 0.3333, 0.1068], ["Ga", 0.3333, 0.6667, 0.1068], ["Ga", 0.3333, 0.1667, 0.1068], ["Ga", 0.5, 0.5, 0.1068], ["Ga", 0.6667, 0.8333, 0.1068], ["Ga", 0.5, 0.0, 0.1068], ["Ga", 0.6667, 0.3333, 0.1068], ["Ga", 0.8333, 0.6667, 0.1068], ["Ga", 0.8333, 0.1667, 0.1068], ["N", 0.1667, 0.6667, 0.12], ["N", 0.3333, 1.0, 0.12], ["N", 0.1667, 0.1667, 0.12], ["N", 0.3333, 0.5, 0.12], ["N", 0.5, 0.8333, 0.12], ["N", 0.5, 0.3333, 0.12], ["N", 0.6667, 0.6667, 0.12], ["N", 0.8333, 1.0, 0.12], ["N", 0.6667, 0.1667, 0.12], ["N", 0.8333, 0.5, 0.12], ["N", 0.0, 0.8333, 0.12], ["N", 1.0, 0.3333, 0.12], ["Ga", 0.1667, 0.6667, 0.1602], ["Ga", 0.3333, 1.0, 0.1602], ["Ga", 0.1667, 0.1667, 0.1602], ["Ga", 0.3333, 0.5, 0.1602], ["Ga", 0.5, 0.8333, 0.1602], ["Ga", 0.5, 0.3333, 0.1602], ["Ga", 0.6667, 0.6667, 0.1602], ["Ga", 0.8333, 1.0, 0.1602], ["Ga", 0.6667, 0.1667, 0.1602], ["Ga", 0.8333, 0.5, 0.1602], ["Ga", 0.0, 0.8333, 0.1602], ["Ga", 1.0, 0.3333, 0.1602], ["N", 0.0, 0.5, 0.1734], ["N", 0.1667, 0.8333, 0.1734], ["N", 0.0, 0.0, 0.1734], ["N", 0.1667, 0.3333, 0.1734], ["N", 0.3333, 0.6667, 0.1734], ["N", 0.3333, 0.1667, 0.1734], ["N", 0.5, 0.5, 0.1734], ["N", 0.6667, 0.8333, 0.1734], ["N", 0.5, 0.0, 0.1734], ["N", 0.6667, 0.3333, 0.1734], ["N", 0.8333, 0.6667, 0.1734], ["N", 0.8333, 0.1667, 0.1734], ["Ga", 0.0, 0.5, 0.2136], ["Ga", 0.1667, 0.8333, 0.2136], ["Ga", 0.0, 0.0, 0.2136], ["Ga", 0.1667, 0.3333, 0.2136], ["Ga", 0.3333, 0.6667, 0.2136], ["Ga", 0.3333, 0.1667, 0.2136], ["Ga", 0.5, 0.5, 0.2136], ["Ga", 0.6667, 0.8333, 0.2136], ["Ga", 0.5, 0.0, 0.2136], ["Ga", 0.6667, 0.3333, 0.2136], ["Ga", 0.8333, 0.6667, 0.2136], ["Ga", 0.8333, 0.1667, 0.2136], ["N", 0.1667, 0.6667, 0.2268], ["N", 0.3333, 1.0, 0.2268], ["N", 0.1667, 0.1667, 0.2268], ["N", 0.3333, 0.5, 0.2268], ["N", 0.5, 0.8333, 0.2268], ["N", 0.5, 0.3333, 0.2268], ["N", 0.6667, 0.6667, 0.2268], ["N", 0.8333, 1.0, 0.2268], ["N", 0.6667, 0.1667, 0.2268], ["N", 0.8333, 0.5, 0.2268], ["N", 0.0, 0.8333, 0.2268], ["N", 1.0, 0.3333, 0.2268], ["H", 0.3333, 1.0, 0.2478], ["H", 0.1667, 0.1667, 0.2478], ["H", 0.3333, 0.5, 0.2478], ["H", 0.5, 0.8333, 0.2478], ["H", 0.6667, 0.6667, 0.2478], ["H", 0.6667, 0.1667, 0.2478], ["H", 0.8333, 0.5, 0.2478], ["H", 0.0, 0.8333, 0.2478], ["H", 1.0, 0.3333, 0.2478], ["Si", 0.7551, 0.8645, 0.6819], ["O", 0.7805, 0.0572, 0.7791], ["Si", 0.4695, 0.7296, 0.9432], ["O", 0.9538, 0.4192, 0.7231], ["O", 0.1779, 0.1487, 0.668], ["O", 0.2106, 0.5213, 0.7065], ["O", 0.3979, 0.0118, 0.8274], ["O", 0.8682, 0.814, 0.9148], ["O", 0.9487, 0.0423, 0.8175], ["O", 0.6747, 0.4793, 0.8581], ["O", 0.6504, 0.3098, 0.9634], ["O", 0.0197, 0.0088, 0.6147], ["Nb", 0.01, 0.8409, 0.89], ["O", 0.0559, 0.0195, 0.8679], ["O", 0.5857, 0.4315, 0.667], ["Si", 0.9532, 0.957, 0.9342], ["Si", 0.6758, 0.0263, 0.7529], ["Nb", 0.51, 0.6996, 0.8145], ["O", 0.8585, 0.6414, 0.614], ["Si", 0.8473, 0.9646, 0.7903], ["N", 0.1384, 0.0332, 0.7236], ["O", 0.4775, 0.6226, 0.7186], ["O", 0.8481, 0.59, 0.8135], ["O", 0.5179, 0.7611, 0.8495], ["O", 0.7596, 0.5541, 0.7071], ["Nb", 0.1152, 0.1957, 0.8977], ["O", 0.3941, 0.5379, 0.6678], ["Nb", 0.7081, 0.5835, 0.7882], ["O", 0.6087, 0.8595, 0.7476], ["O", 0.9265, 0.076, 0.9211], ["O", 0.3432, 0.7801, 0.6643], ["N", 0.1599, 0.4371, 0.7618], ["Si", 0.0829, 0.0937, 0.8368], ["Nb", 0.6914, 0.0177, 0.6335], ["O", 0.4415, 0.8287, 0.9225], ["O", 0.9497, 0.7567, 0.7409], ["Si", 0.7246, 0.4435, 0.6828], ["N", 0.6797, 0.6516, 0.7516], ["O", 0.3076, 0.1428, 0.9627], ["N", 0.578, 0.5471, 0.8153], ["Si", 0.5543, 0.6966, 0.7467], ["O", 0.4425, 0.6282, 0.772], ["O", 0.5467, 0.0118, 0.6122], ["O", 0.4097, 0.1286, 0.6891], ["Nb", 0.8318, 0.2116, 0.9245], ["N", 0.3219, 0.6738, 0.963], ["N", 0.99, 0.2768, 0.8938], ["Si", 0.7978, 0.6885, 0.7256], ["N", 0.8366, 0.8481, 0.7106], ["O", 0.1544, 0.5608, 0.9128], ["N", 0.9996, 0.4876, 0.6185], ["Si", 0.2511, 0.0186, 0.9411], ["O", 0.3631, 0.3648, 0.771], ["Nb", 0.0273, 0.4585, 0.8853], ["O", 0.4477, 0.9496, 0.8772], ["O", 0.3757, 0.0267, 0.9224], ["Si", 0.5268, 0.4343, 0.8427], ["O", 0.1222, 0.3172, 0.6178], ["Si", 0.3477, 0.5106, 0.7007], ["Si", 0.4544, 0.2895, 0.766], ["Nb", 0.5615, 0.5722, 0.6511], ["O", 0.6115, 0.8121, 0.9612], ["O", 0.671, 0.8562, 0.6156], ["O", 0.9316, 0.9292, 0.966], ["O", 0.1815, 0.4931, 0.8616], ["Si", 0.4838, 0.8845, 0.6816], ["O", 0.198, 0.071, 0.8222], ["Si", 0.4266, 0.4455, 0.9311], ["O", 0.9216, 0.4933, 0.8578], ["O", 0.1017, 0.7639, 0.9058], ["N", 0.0264, 0.5686, 0.9631], ["O", 0.9616, 0.3113, 0.6622], ["Nb", 0.2829, 0.1703, 0.7045], ["O", 0.0345, 0.2565, 0.7161], ["Nb", 0.7271, 0.4473, 0.9374], ["O", 0.3228, 0.3594, 0.7077], ["Si", 0.8471, 0.5007, 0.6264], ["O", 0.4669, 0.6063, 0.9246], ["O", 0.4528, 0.2715, 0.8347], ["O", 0.5873, 0.8178, 0.6836], ["O", 0.5608, 0.4282, 0.9209], ["O", 0.3176, 0.1984, 0.6141], ["O", 0.8478, 0.5075, 0.6598], ["Nb", 0.5209, 0.9489, 0.8407], ["O", 0.3914, 0.1546, 0.7855], ["Nb", 0.8774, 0.2526, 0.7009], ["O", 0.6915, 0.0788, 0.8421], ["O", 0.5007, 0.855, 0.8037], ["Nb", 0.1577, 0.1637, 0.6318], ["N", 0.8428, 0.1801, 0.6149], ["O", 0.5719, 0.0893, 0.7568], ["O", 0.4472, 0.2323, 0.7351], ["Si", 0.9813, 0.9202, 0.7354], ["O", 0.5224, 0.5272, 0.615], ["N", 0.7389, 0.1051, 0.7212], ["Si", 0.3635, 0.1274, 0.8174], ["O", 0.5885, 0.0296, 0.6646], ["O", 0.7268, 0.8047, 0.8002], ["Nb", 0.1706, 0.6805, 0.9422], ["Nb", 0.5408, 0.1151, 0.7172], ["O", 0.1549, 0.2559, 0.8499], ["O", 0.8235, 0.0069, 0.6641], ["Si", 0.2657, 0.4327, 0.8447], ["Si", 0.1002, 0.4177, 0.7309], ["O", 0.7059, 0.2978, 0.6941], ["O", 0.9071, 0.7206, 0.8613], ["N", 0.4459, 0.9302, 0.7117], ["N", 0.861, 0.2107, 0.9608], ["N", 0.12, 0.0174, 0.921], ["Si", 0.8356, 0.5649, 0.8466], ["O", 0.7897, 0.6032, 0.9605], ["O", 0.7283, 0.7279, 0.6618], ["N", 0.8458, 0.3988, 0.9153], ["O", 0.6395, 0.0874, 0.9165], ["N", 0.314, 0.507, 0.8135], ["Si", 0.2989, 0.468, 0.7785], ["Si", 0.9764, 0.3243, 0.6295], ["O", 0.4102, 0.4545, 0.8597], ["O", 0.3155, 0.641, 0.6128], ["O", 0.1901, 0.8694, 0.9597], ["O", 0.9426, 0.9608, 0.7654], ["N", 0.2708, 0.3253, 0.9146], ["Si", 0.479, 0.9769, 0.9089], ["Nb", 0.2096, 0.6842, 0.6355], ["O", 0.7102, 0.3642, 0.6145], ["O", 0.6186, 0.3978, 0.775], ["O", 0.4137, 0.4315, 0.9645], ["N", 0.1859, 0.8061, 0.6165]]}, "definitions": "The barrier for holes is the channel's valence edge less the insulator's, and that for electrons is the insulator's conduction edge less the channel's. By our own rule, the glass's valence edge passes over one filled level for every 20 anions, which in oxides usually puts it 0.2 to 0.7 eV under the highest, and with nitrogen can put it further. Its conduction edge passes over up to as many empty levels that are spread over fewer than ten atoms.", "run_times": ["r²SCAN and HSE06 on the channel's crystal (4 atoms): 11 s on 16 vCPUs (Intel Xeon).", "melt, quench and vibrations of the glass with PET-MAD, 6 runs (111 atoms): 1,052 to 2,644 s each on 4 vCPUs (AMD EPYC, Intel Xeon).", "r²SCAN relaxation of the glass in the DFT code, 6 runs (111 atoms): 188 to 698 s each on 16 vCPUs (AMD EPYC).", "levels of the glass in the DFT code, once with HSE06 and twice with dielectric-dependent PBE0, 6 runs (111 atoms): 223 to 380 s each on 16 vCPUs (AMD EPYC).", "melt and quench of the insulator on the channel with PET-MAD, 10 runs (296 atoms): 848 to 4,477 s each on 16 vCPUs (AMD EPYC, Intel Xeon).", "r²SCAN relaxation of the stack in the DFT code, 10 runs (386 atoms): 405 to 995 s each on 16 vCPUs (AMD EPYC, Intel Xeon)."]}